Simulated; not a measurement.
{"formula": "CsAgO", "space_group": "I4/mmm", "property": "point defect", "of": {"defect": "Fe on Ag's site"}, "method": {"name": "r²SCAN+rVV10 supercell at one k-point, searched from several starting structures in PBEsol, corrected for its size, and set against HSE06's band edges", "program": "VASP 6.6.1, with our DFT code for the band edges and the permittivity, and pydefect 0.10.1 for the correction", "known_error": "Twenty-nine levels of Ti to Cu, nearly all in tetrahedral semiconductors, were 0.2 eV from measured ones on average, but both in gaps of over 3.5 eV were 0.8 too high; formation energies were 0.5 eV off for Schottky and Frenkel pairs, nearly all in halides, and a like calculation of neutral oxygen vacancies was 0.8 eV off."}, "notes": ["Charges from +3 to −1 were calculated, in a supercell of 48 atoms whose images lie 11.8 Å apart. There, at one mean-value k-point, away from Γ, VASP relaxed 22 defect structures with PBEsol, and then, with r²SCAN+rVV10, the best at each charge that the defect held. A relaxation stops, often at its first step in the second functional, once it is predicted to gain under 4 meV more in the first or 8 meV in the second, and that gain is counted. One that runs out of steps may have up to 50 meV left. The size correction (after Kumagai and Oba) uses a static permittivity of 6.4 to 7.0 by axis.", "Only the nearest neighbours are listed, so longer bonds may be left out.", "The remaining notes are on the crystal's structure and ground state.", "A measured crystal that otherwise matches it is reported with a distortion to a lower symmetry, which the calculated one lacks.", "r²SCAN+rVV10 puts Cu's and Ag's filled d levels too high, so such a compound's gap is typically 0.8 to 1.5 eV too narrow, and can close."], "caution": "Some of these results are doubtful; see the notes after them.", "structure": {"cell": {"a": 10.131, "c": 6.129}, "sites": [["Cs", "8i", 0.3036, 0, 0], ["Ag", "8h", 0.3572, 0.3572, 0], ["O", "8j", 0.2144, 0.5, 0]], "relaxed_in": "r²SCAN+rVV10", "starting_structure": "a measured one from the Crystallography Open Database"}, "values": {"stable_charges": null, "transition_levels": null, "formation_energy_with_fermi_level_at_valence_band_top_eV": null, "formation_energy_with_fermi_level_in_mid_gap_eV": null}, "ground_state": {"method": "r²SCAN+rVV10", "program": "our DFT code", "energy_above_hull_meV_per_atom": 0, "magnetic_order": "none"}, "notes_on_the_results": {"notes": ["The band edges are HSE06's, by our DFT code, 2.7 eV apart. Aligned by the mean electrostatic potential, HSE06's valence-band top lies 0.71 eV below r²SCAN+rVV10's, and its conduction-band bottom 0.26 eV above r²SCAN+rVV10's, whose gap is 1.77 eV with the supercell's settings. Unless it is said below, a deep level stays put while those edges move, so its depth changes by that edge's shift.", "The defect's levels aren't settled, since at a charge of +3 a run didn't finish or didn't settle.", "The study goes on without counting those runs of the defect, so none of the numbers below is settled. That leaves no calculated state at a charge of +3, though one there may be stable. It may lie far lower, so any formation energy below may be far too high, and any charge beyond those that were calculated is a guess. As the Fermi level rises through the gap, the defect's charge goes from +1 to 0. (+1/0) lies 0.98 eV above the valence-band top and 1.76 eV below the conduction-band bottom.", "At a charge of +1, with four unpaired electrons and 89% of the atoms' spin on one Fe, it has 2 O at 1.79 Å, where Ag had 2 O at 2.05 Å. At a charge of 0, with three unpaired electrons and 94% of the atoms' spin on one Fe, it has 2 O at 1.80 Å, where Ag had 2 O at 2.05 Å.", "Formation energy, not settled: 3.25 eV with the Fermi level in mid-gap (2.27 eV at the valence-band top and 3.25 eV at the conduction-band bottom), under the conditions of growth that favour the defect most, with chemical potentials, counted from the elements at 0 K, of −3.94 eV for Fe and 0.00 eV for Ag, in equilibrium with elemental Ag, solid Cs₃AgO₂ (structure by analogy) and solid Cs₃FeO₄ (structure by analogy).", "At a charge of +1 the defect can capture an electron from the conduction-band bottom, which frees 1.76 eV. Its luminescence isn't settled, since its levels aren't, so these numbers are only for information. The atoms then move, by 2.7 amu^½ Å in mass-weighted distance, and give 0.33 eV to phonons, so the emission peaks at 1.43 eV. Of that relaxation, 0.22 eV is the correction for the cell's size, mostly for the ions' polarisation beyond it. The motion and its forces are only those within the cell. By the forces that set off that motion, the phonons' mean energy is 41 meV, and so the Huang–Rhys factor is 8.1. That makes the band 0.28 eV wide at half its height in the cold, and 0.34 eV at 300 K. The two states' parabolas cross 1.5 eV up, which is the classical barrier to capture without light. Any error in HSE06's gap passes into these energies.", "At a charge of +3 at least one starting structure didn't settle, or rearranged the whole cell, and is left out. Where Fe has a partly filled d or f shell, its levels are less sure, since r²SCAN misplaces such a shell.", "The remaining notes are on the crystal's structure and ground state.", "The crystal's relaxation began in space group I4/m with 12 atoms in the primitive cell, and ended within 0.03 Å of the higher symmetry of space group I4/mmm.", "Learned potentials relaxed some other structures of this formula and put them higher, and DFT didn't calculate them, so one may still be lower."]}, "run_times": {"this_property": ["Our DFT code, r²SCAN single point, 2 runs (12 atoms): 8 s (32 k-points) and 17 s (160 k-points) on 4 vCPUs (AMD EPYC).", "Our DFT code, r²SCAN single point with band energies, 2 runs (12 atoms, 32 k-points): 7 s (bands at 3 k-points) and 16 s (bands at 34 k-points) on 4 vCPUs (AMD EPYC).", "Our DFT code, HSE06 single point (12 atoms, 45 k-points): 41 s on 16 vCPUs (AMD EPYC).", "Our DFT code, r²SCAN single point with band energies (12 atoms, 81 k-points, bands at 4 k-points): 13 s on 4 vCPUs (AMD EPYC).", "Our DFT code, r²SCAN DFPT Γ-point phonons, permittivity and Born charges with their ground state (12 atoms, 45 k-points, further k-points of its own for the field's response): 34 s on 16 vCPUs (AMD EPYC).", "pydefect, finite-size charge corrections, 23 runs: 2 to 3 s each on 4 vCPUs, summing to 53 s.", "Its runs, timed or not, include those on the perfect crystal, and any on an element, but not those behind its hull of competing phases."]}}